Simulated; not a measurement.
{"formula": "Ca3InO", "space_group": "Pm-3m", "property": "optical response and colour of a metal", "method": {"name": "r²SCAN", "program": "dft", "known_error": "In our tests on 21 metals, its reflectance near 633 nm missed the measured one by 4 percentage points in the median, but by 19 to 28 in copper, TiN and AuAl₂, and in an earlier test by 38 in VN."}, "notes": ["The spectrum is that of independent particles, without local fields or spin–orbit coupling. The free electrons' damping isn't calculated, but taken as 0.1 eV. The transitions between bands are smeared by 0.1 eV, and their lifetimes, which would smooth peaks and dips, are left out.", "A reflectance is a flat surface's at normal incidence, and the colour is that of its mirror reflection in daylight. They and ε are means over polarisations. The film is free-standing and has that mean ε, and the sunlight is AM1.5G. The sphere is far smaller than the wavelength, and a value for a range is a mean over photon energy.", "These are the figures of the magnetic order that is given, and can change much with that order. The plasma energy and colour can be far off if the moments are false.", "The lowest plasmon is taken as the first energy at which ε₁ rises through zero with an ε₂ under 2, or under 5 if that zero is sharp. The strongest peak of energy loss can lie far higher."], "caution": "The crystal's structure or ground state is in some doubt; see the notes after the results.", "structure": {"cell": {"a": 4.86}, "sites": [["Ca", "3c", 0, 0.5, 0.5], ["In", "1a", 0, 0, 0], ["O", "1b", 0.5, 0.5, 0.5]], "relaxed_in": "r²SCAN", "starting_structure": "a calculated one, made by putting other elements into a structure from the Materials Project or the Crystallography Open Database and relaxing it with the learned potential PET-OMat"}, "values": {"unscreened_plasma_energy_of_free_electrons_eV": 3.78, "lowest_plasmon_eV": 1.3, "interband_onset_eV": null, "width_of_clear_window_above_plasmon_eV": 0.0, "reflectance_percent": {"450 nm": 40, "550 nm": 26, "633 nm": 25, "650 nm": 25}, "permittivity_at_633_nm": {"ε1": 5.9, "ε2": 5.0}, "interband_ε2": {"0.5 eV": 2.7, "0.75 eV": 1.4, "1 eV": 0.96, "1.25 eV": 1.0, "1.5 eV": 1.8, "2 eV": 5.0, "3 eV": 10, "5 eV": 3.8}, "colour_CIELAB": {"L*": 59, "a*": 6, "b*": -16, "C*": 17}, "sunlight_absorbed_by_an_opaque_piece_percent": 61, "daylight_through_a_10_nm_film_percent": 56, "absorption_of_a_small_sphere_in_water_um2_per_um3": {"400 to 700 nm": 13, "700 to 1350 nm": 18}, "mean_interband_ε2_from_800_to_2500_nm": 1.4}, "ground_state": {"method": "r²SCAN", "program": "dft", "energy_above_hull_meV_per_atom": 0, "magnetic_order": "ferromagnetic", "kind_of_order_is_decided_in_this_method": false}, "notes_on_the_results": {"notes": ["With the transitions between bands, the lowest plasmon lies at 1.30 eV, where the mean ε₁ rises through zero and ε₂, with the free electrons' part, is 1.7.", "Up to 8 eV, the mean ε₂ of the transitions between bands has a local peak of 14 at 2.8 eV. It is already over 1 at 0.3 eV, the lowest energy that is looked at, so no onset is given. But it falls under 1 higher up. Counting only energies below 5 eV, it stays there longest from 0.96 eV, and that stretch ends at 1.24 eV. It is over 1 at the plasmon, so no clear window, in which it would stay under 1, opens there.", "Between 0.5 and 5 eV, a small sphere of it in water absorbs with its most prominent peak at 1.14 eV, where its cross-section for each volume is 64 μm² per μm³ and ε is −3.3 + 1.9i. By 5 eV that cross-section has risen further, to 86. The sphere's plasmon needs ε₁ near −3.5 and a small ε₂.", "The remaining notes are on the crystal's structure and ground state.", "DFT often gives a metal weak moments that the real one lacks, so this one's may not be real."]}, "run_times": {"this_property": ["r²SCAN single point with independent-particle optics (5 atoms, 686 k-points, 48 empty bands, spin-polarised): 8.8 min on 4 vCPUs (AMD EPYC)."]}}